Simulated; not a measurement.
{"formula": "Ga2Mo3O12", "space_group": "Pbcn", "property": "spin–orbit splittings at the band edges", "method": {"name": "r²SCAN with spin–orbit coupling", "program": "dft", "known_error": "In our tests on 11 semiconductors with no atom heavier than tellurium, r²SCAN's split-off energies were typically 5% under the measured ones (in Carrier and Wei, arXiv:cond-mat/0403409), while its gaps are usually too narrow, and its spin splittings have had only one test against measurement (Sakano et al., arXiv:1205.3005)."}, "notes": ["The bands, and so the gap, were made self-consistent with spin–orbit coupling, with no atom moved.", "The crystal has an inversion, which with time reversal keeps every level twofold, so no band's spins are split.", "Coordinates of k are in the reciprocal axes of the conventional cell.", "The remaining notes are on the crystal's structure and ground state.", "In a wide-gap oxide of Ti, V, Nb, Ta, Mo or W, the gap in r²SCAN is typically 0 to 15% below the measured edge of absorption, by our tests."], "structure": {"cell": {"a": 12.714, "b": 9.2, "c": 9.273}, "sites": [["Ga", "8d", 0.1199, 0.2505, 0.0369], ["Mo", "4c", 0, 0.5231, 0.25], ["Mo", "8d", 0.1457, 0.0992, 0.3781], ["O", "8d", 0.0227, 0.1757, 0.4188], ["O", "8d", 0.0585, 0.3688, 0.884], ["O", "8d", 0.0976, 0.411, 0.1732], ["O", "8d", 0.1403, 0.0907, 0.903], ["O", "8d", 0.1755, 0.133, 0.1953], ["O", "8d", 0.2415, 0.1758, 0.4921]], "relaxed_in": "r²SCAN", "starting_structure": "a guess, made by putting other elements into another crystal's structure, and relaxing or resizing it with learned potentials"}, "values": {"r²SCAN_gap_without_the_coupling_eV": 4.21, "r²SCAN_gap_with_the_coupling_eV": 4.21, "valence_top_at": "Γ", "conduction_bottom_at": "zone-boundary point k = (0, 0.5, 0)", "valence_spin_splitting_meV": 0, "valence_spin_splitting_coefficient_α_eV_Å": 0, "conduction_spin_splitting_meV": 0, "conduction_spin_splitting_coefficient_α_eV_Å": 0}, "ground_state": {"method": "r²SCAN", "program": "dft", "energy_above_hull_meV_per_atom": 0, "magnetic_order": "none"}, "notes_on_the_results": {"notes": ["Without the coupling, neither edge is a threefold level that lies clear of the other bands, so no split-off energy is given."]}, "run_times": {"this_property": ["r²SCAN+SOC single point with band energies (68 atoms, 8 k-points, with a search for the band edges over many further k-points): 91 s on 16 vCPUs (AMD EPYC)."]}}